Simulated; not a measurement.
{"material": "amorphous SiO₂/largely crystalline HfO₂ with an oxide layer of 75% Sn and 25% Ag", "family": "dipole layers between amorphous silica and largely crystalline hafnia", "design": {"dopant": "Sn", "codopant": "Ag", "share": 25}, "added_cations_1e14_per_cm2": {"Ag": 1.81, "Sn": 5.44}, "method": "Learned potentials made this structure. NEP89 quenched the two films, and PET-MAD relaxed them, and then, with every mass set to 25 u, melted the middle of the stack at 5000 K, held it at 3200 K for 4.5 ps, cooled it to 1400 K in 9 ps and then to 100 K, and relaxed it. r²SCAN at 500 eV (PAW, Γ point, dipole correction) then relaxed it for up to 12 steps, towards 0.12 eV/Å. Atoms tagged 0 stayed where the potentials put them, and those tagged 2 moved as one body. The undoped stacks' and crystalline oxides' values were calculated beforehand in the DFT code, with the same PAW files. A threshold shift is the vacuum step of a blank, which is the same stack with a layer of HfO₂, less this stack's.", "check_against_measurements": "This method missed its check: for six elements, differences between mean shifts were 0.32 V off, where 0.25 was allowed and predicting no change gives 0.44. That supports a large change's direction, and not its size. The other quantities are unchecked. No measured shift was compared for Ag. No measured shift was compared for Sn.", "limits": "There is no silicon channel, gate metal or fixed charge, and the layer was put at the interface by hand. The potentials have no explicit long-range electrostatics. PET-MAD's energies favour large dipoles more than r²SCAN's do, so it probably exaggerates differences between layers. The slab's free faces can set its gap. The melt's height is fixed by an assumed volume for each oxide, which the added thickness mostly repeats.", "note": "This is one small glass. Its step scatters from glass to glass by 0.6 to 1.2 V, depending on the layer, so only the mean of many is a prediction. A state's shares are as the DFT code divides it among the atoms, and another division would give other shares.", "zero_of_the_shifts": "The blank only adds HfO₂ to HfO₂, which should shift nothing, yet its vacuum step lies 0.26 ± 0.05 V from that of the stack with no layer, for an unknown cause. So the zero of these shifts is unsure by about that much, and those from the blank were mostly more negative than the measured ones. This layer's mean shift is negative from the blank and positive from the stack with no layer, so the calculation doesn't show which way it moves a threshold.", "threshold_shift_of_all_cells_V": {"mean": -0.268, "standard_error": 0.071, "cells": 116, "mean_from_the_stack_with_no_layer": 0.018}, "r2SCAN": {"vacuum_step_hafnia_less_silica_eV": -2.573, "slab_gap_eV": 1.063, "highest_filled_state_shares": {"O": 0.48, "Si": 0.03, "Hf": 0.0, "Sn": 0.01, "Ag": 0.48}, "lowest_empty_state_shares": {"O": 0.56, "Si": 0.01, "Hf": 0.1, "Sn": 0.31, "Ag": 0.02}, "threshold_shift_V": 0.955, "largest_force_left_eV_per_angstrom": 0.108, "dopants": {"Ag": {"effective_coordination_number": 3.15, "oxygen_bond_angstrom": 2.259, "share_of_its_oxygens_on_Si": 0.43, "share_of_its_oxygens_on_Hf": 0.71}, "Sn": {"effective_coordination_number": 4.73, "oxygen_bond_angstrom": 2.016, "share_of_its_oxygens_on_Si": 0.3, "share_of_its_oxygens_on_Hf": 0.7}}, "Si_O_Si_bridges": 42, "oxygens_on_one_Si": 12, "O_O_bonds": 0}, "structure_from_the_learned_potentials": {"cell_angstrom": [10.5, 10.5, 29.0], "elements": "O O O O Si O Si O O O O O Si O O Si Si Si O Si Si O O O Si O Si O O Si O O O Si O O O O O Si Si O O Si O O O O O Si Si O O O O O O Si Si O Si O O O Si Si O O Si O O Si O O Hf Hf O O O O O O O O O Hf Hf O Hf O Hf Hf Hf Hf O O Hf O Hf O O O O O O O O Hf Hf O Hf Hf Hf O O O Hf O O O O O O Hf O Hf O O O O O O Hf Hf O O O Hf O O O O Hf Hf Sn O Sn O O O O O O Ag O O O O Sn O Sn Sn Sn Ag O", "tags": "101100001101111010111001000011101101111100010001011101000000111001010010112112121122211212111222212212111212222211222221211211111212212111122212111111111111111111111", "positions_angstrom": [[4.747, 1.035, 9.697], [8.443, 6.073, 7.75], [6.922, 1.888, 10.874], [3.261, 6.243, 13.147], [9.724, 2.888, 8.231], [2.887, 0.908, 7.936], [4.263, 3.494, 6.903], [10.034, 6.24, 5.74], [0.643, 9.321, 10.117], [3.772, 0.782, 13.821], [4.219, 4.968, 6.236], [9.317, 6.541, 10.199], [3.483, 1.825, 9.162], [2.344, 5.115, 10.03], [4.548, 6.307, 10.672], [7.697, 0.242, 5.761], [4.407, 5.616, 12.134], [8.454, 5.959, 6.116], [9.223, 3.025, 17.363], [2.684, 7.708, 13.556], [2.486, 3.84, 11.056], [3.634, 6.554, 8.098], [2.22, 6.694, 5.934], [8.907, 3.156, 12.029], [1.938, 1.7, 6.849], [7.77, 4.581, 5.526], [6.352, 8.117, 6.02], [4.83, 7.526, 5.876], [7.737, 4.317, 9.913], [6.014, 0.586, 10.567], [7.962, 6.643, 14.045], [3.028, 2.708, 6.147], [8.913, 8.83, 8.858], [8.836, 5.416, 9.217], [8.655, 2.882, 7.044], [9.145, 2.067, 9.528], [5.842, 5.807, 12.827], [2.063, 7.774, 15.063], [2.504, 2.367, 10.349], [8.177, 2.878, 10.592], [7.491, 9.409, 8.404], [9.236, 10.458, 5.317], [0.541, 7.594, 7.835], [10.139, 10.481, 14.632], [6.641, 9.567, 5.288], [3.904, 3.24, 8.496], [10.012, 4.357, 8.866], [5.431, 10.455, 11.948], [6.643, 8.289, 7.603], [3.271, 6.416, 9.662], [6.427, 6.12, 14.305], [2.815, 10.148, 11.47], [7.672, 0.173, 7.395], [1.008, 0.077, 15.618], [0.144, 10.117, 7.602], [0.609, 8.67, 5.433], [5.844, 3.1, 6.732], [0.024, 8.908, 8.683], [0.727, 7.261, 6.234], [7.322, 1.73, 5.209], [1.882, 8.865, 11.044], [1.28, 3.822, 12.128], [2.626, 7.828, 10.072], [1.306, 0.767, 5.677], [0.179, 10.134, 5.972], [3.984, 10.198, 12.625], [0.671, 2.4, 7.65], [3.927, 8.735, 13.333], [3.73, 6.478, 6.501], [7.495, 7.1, 5.474], [6.767, 9.924, 9.754], [7.357, 3.101, 6.115], [8.723, 7.016, 18.692], [10.222, 2.111, 20.151], [7.402, 7.167, 23.363], [1.069, 3.714, 19.716], [9.328, 5.663, 16.154], [8.55, 1.918, 23.791], [0.472, 3.055, 14.946], [8.876, 3.669, 21.978], [7.511, 5.001, 19.398], [2.108, 0.083, 18.12], [3.299, 5.414, 23.789], [0.902, 3.665, 21.785], [0.863, 8.917, 23.744], [0.776, 0.453, 19.662], [6.034, 0.013, 19.607], [8.551, 8.916, 23.791], [9.117, 5.072, 18.016], [6.15, 3.67, 21.779], [3.802, 6.004, 18.643], [0.257, 1.929, 16.588], [6.834, 6.986, 19.792], [7.402, 3.668, 23.365], [3.305, 8.921, 23.788], [6.109, 8.919, 23.732], [4.741, 8.92, 22.258], [7.578, 8.947, 19.859], [9.993, 8.918, 22.269], [3.304, 1.918, 23.787], [4.137, 9.362, 16.216], [3.621, 3.668, 21.97], [4.881, 1.835, 20.146], [10.124, 5.289, 20.204], [7.902, 8.291, 16.514], [3.626, 7.168, 21.978], [5.159, 5.586, 20.125], [4.741, 1.92, 22.258], [7.405, 0.166, 23.364], [0.86, 1.919, 23.746], [9.993, 1.919, 22.27], [2.155, 3.666, 23.368], [3.427, 1.881, 18.512], [0.033, 8.852, 19.86], [8.874, 7.171, 21.973], [6.105, 5.419, 23.735], [2.155, 7.168, 23.369], [6.152, 7.166, 21.777], [0.904, 7.171, 21.784], [7.056, 10.112, 17.732], [3.625, 0.17, 21.971], [4.861, 0.662, 17.93], [1.532, 2.783, 17.879], [2.159, 0.167, 23.37], [7.288, 1.783, 19.244], [8.879, 9.043, 18.268], [4.283, 3.819, 18.546], [6.535, 3.359, 17.457], [2.224, 1.926, 20.107], [0.857, 5.422, 23.736], [5.633, 7.286, 15.083], [8.547, 5.42, 23.788], [4.738, 5.417, 22.26], [6.15, 3.483, 19.561], [6.109, 1.921, 23.732], [2.342, 5.416, 19.942], [2.391, 7.594, 18.338], [1.909, 8.937, 16.752], [4.944, 8.965, 20.172], [8.878, 0.168, 21.979], [0.903, 0.167, 21.789], [6.152, 0.167, 21.778], [7.64, 1.604, 17.174], [9.989, 5.421, 22.264], [5.917, 8.461, 16.62], [0.616, 5.271, 18.097], [0.856, 6.892, 19.583], [0.009, 8.298, 16.971], [3.712, 5.513, 16.694], [6.42, 1.326, 15.6], [3.895, 4.09, 11.874], [9.837, 0.395, 18.136], [10.408, 0.746, 13.23], [8.651, 6.608, 12.073], [6.288, 4.723, 15.118], [1.526, 8.127, 12.463], [9.139, 0.884, 15.611], [9.699, 8.978, 14.268], [4.983, 4.021, 16.392], [3.715, 2.452, 16.27], [4.574, 0.763, 15.635], [9.28, 7.44, 15.394], [0.005, 2.696, 13.04], [1.505, 5.045, 15.862], [5.603, 7.194, 18.145]]}, "structure_after_r2SCAN": {"cell_angstrom": [10.5, 10.5, 29.0], "elements": "O O O O Si O Si O O O O O Si O O Si Si Si O Si Si O O O Si O Si O O Si O O O Si O O O O O Si Si O O Si O O O O O Si Si O O O O O O Si Si O Si O O O Si Si O O Si O O Si O O Hf Hf O O O O O O O O O Hf Hf O Hf O Hf Hf Hf Hf O O Hf O Hf O O O O O O O O Hf Hf O Hf Hf Hf O O O Hf O O O O O O Hf O Hf O O O O O O Hf Hf O O O Hf O O O O Hf Hf Sn O Sn O O O O O O Ag O O O O Sn O Sn Sn Sn Ag O", "tags": "101100001101111010111001000011101101111100010001011101000000111001010010112112121122211212111222212212111212222211222221211211111212212111122212111111111111111111111", "positions_angstrom": [[4.7, 1.046, 9.742], [8.443, 6.073, 7.75], [6.892, 1.907, 10.836], [3.299, 6.136, 13.048], [9.724, 2.888, 8.231], [2.887, 0.908, 7.936], [4.263, 3.494, 6.903], [10.034, 6.24, 5.74], [0.652, 9.312, 10.113], [3.728, 0.646, 13.801], [4.219, 4.968, 6.236], [9.4, 6.551, 10.159], [3.46, 1.826, 9.15], [2.308, 5.115, 10.014], [4.566, 6.223, 10.602], [7.697, 0.242, 5.761], [4.424, 5.489, 12.032], [8.454, 5.959, 6.116], [9.283, 2.872, 17.225], [2.743, 7.605, 13.444], [2.436, 3.809, 10.993], [3.634, 6.554, 8.098], [2.22, 6.694, 5.934], [8.86, 3.123, 12.032], [1.938, 1.7, 6.849], [7.77, 4.581, 5.526], [6.352, 8.117, 6.02], [4.83, 7.526, 5.876], [7.748, 4.345, 9.913], [6.0, 0.594, 10.553], [7.963, 6.511, 13.942], [3.028, 2.708, 6.147], [8.911, 8.841, 8.879], [8.855, 5.43, 9.202], [8.655, 2.882, 7.044], [9.142, 2.079, 9.532], [5.87, 5.606, 12.704], [2.122, 7.633, 14.951], [2.41, 2.346, 10.283], [8.151, 2.89, 10.567], [7.491, 9.409, 8.404], [9.236, 10.458, 5.317], [0.541, 7.594, 7.835], [10.154, 10.356, 14.469], [6.641, 9.567, 5.288], [3.904, 3.24, 8.496], [10.012, 4.357, 8.866], [5.455, 10.45, 11.947], [6.643, 8.289, 7.603], [3.265, 6.392, 9.637], [6.453, 5.95, 14.163], [2.822, 10.116, 11.441], [7.672, 0.173, 7.395], [1.013, -0.075, 15.47], [0.144, 10.117, 7.602], [0.609, 8.67, 5.433], [5.844, 3.1, 6.732], [0.024, 8.908, 8.683], [0.727, 7.261, 6.234], [7.322, 1.73, 5.209], [1.892, 8.839, 11.013], [1.243, 3.81, 12.085], [2.662, 7.811, 10.067], [1.306, 0.767, 5.677], [0.179, 10.134, 5.972], [4.002, 10.122, 12.567], [0.671, 2.4, 7.65], [3.988, 8.627, 13.214], [3.73, 6.478, 6.501], [7.495, 7.1, 5.474], [6.739, 9.928, 9.739], [7.357, 3.101, 6.115], [8.725, 6.859, 18.523], [10.228, 1.944, 19.966], [7.403, 7.001, 23.181], [1.052, 3.548, 19.533], [9.353, 5.512, 15.974], [8.551, 1.752, 23.609], [0.486, 2.929, 14.813], [8.877, 3.503, 21.796], [7.525, 4.843, 19.258], [2.132, -0.041, 17.948], [3.301, 5.248, 23.607], [0.903, 3.499, 21.603], [0.864, 8.751, 23.562], [0.788, 0.289, 19.483], [6.045, -0.163, 19.419], [8.552, 8.75, 23.609], [9.106, 4.916, 17.817], [6.152, 3.504, 21.596], [3.821, 5.846, 18.471], [0.313, 1.793, 16.424], [6.856, 6.822, 19.621], [7.403, 3.502, 23.183], [3.307, 8.755, 23.606], [6.11, 8.753, 23.55], [4.743, 8.754, 22.076], [7.573, 8.793, 19.668], [9.994, 8.752, 22.087], [3.306, 1.752, 23.605], [4.184, 9.19, 16.088], [3.622, 3.502, 21.788], [4.895, 1.669, 19.974], [10.126, 5.129, 20.027], [7.933, 8.115, 16.336], [3.627, 7.002, 21.796], [5.161, 5.44, 19.958], [4.742, 1.754, 22.076], [7.406, 0.0, 23.182], [0.862, 1.753, 23.564], [9.994, 1.753, 22.088], [2.156, 3.5, 23.186], [3.442, 1.745, 18.358], [0.039, 8.674, 19.689], [8.875, 7.005, 21.791], [6.106, 5.252, 23.553], [2.156, 7.002, 23.187], [6.153, 7.0, 21.594], [0.905, 7.004, 21.602], [7.073, 9.949, 17.529], [3.626, 0.004, 21.789], [4.877, 0.532, 17.747], [1.578, 2.654, 17.714], [2.161, 0.001, 23.188], [7.299, 1.609, 19.069], [8.892, 8.882, 18.076], [4.34, 3.664, 18.378], [6.612, 3.25, 17.306], [2.229, 1.778, 19.944], [0.858, 5.256, 23.554], [5.616, 7.1, 14.928], [8.548, 5.254, 23.606], [4.74, 5.251, 22.078], [6.186, 3.316, 19.395], [6.11, 1.754, 23.55], [2.347, 5.24, 19.75], [2.395, 7.434, 18.181], [1.936, 8.796, 16.596], [4.922, 8.814, 19.979], [8.879, 0.002, 21.796], [0.905, 0.001, 21.607], [6.154, 0.001, 21.596], [7.685, 1.464, 17.002], [9.99, 5.255, 22.082], [5.953, 8.272, 16.437], [0.604, 5.125, 17.904], [0.856, 6.711, 19.381], [0.036, 8.14, 16.815], [3.754, 5.345, 16.535], [6.436, 1.241, 15.451], [3.871, 3.98, 11.785], [9.852, 0.226, 17.982], [10.443, 0.648, 13.086], [8.746, 6.546, 12.031], [6.351, 4.561, 14.995], [1.552, 8.07, 12.419], [9.161, 0.758, 15.46], [9.699, 8.861, 14.115], [5.03, 3.855, 16.233], [3.745, 2.32, 16.125], [4.614, 0.609, 15.549], [9.34, 7.292, 15.213], [-0.0, 2.599, 12.909], [1.562, 4.912, 15.655], [5.635, 7.019, 17.967]]}, "run_times": ["melt and quench of 2 cells with the learned potential PET-MAD, 64 runs (165 atoms): 2,189 to 5,012 s each on 4 vCPUs (AMD EPYC, Intel Xeon).", "r²SCAN relaxation, 127 runs (165 atoms): 136 to 1,533 s each on 16 vCPUs (AMD EPYC, Intel Xeon).", "HSE06 single point, 4 runs (165 atoms): 758 to 1,166 s each on 16 vCPUs (Intel Xeon)."]}